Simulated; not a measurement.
{"formula": "La2IrS5", "space_group": "Pbam", "property": "relaxed structure and formation energy", "method": {"name": "r²SCAN", "program": "dft", "known_error": "On compounds other than oxides and halides in our tests, it missed measured formation enthalpies by 0.06 eV per atom and volumes by 1.6% on average. Its competing phases and elements may have used any of our builds. Put on one zero, their energies agreed within 0.13 meV per atom in nine of ten, but about one magnetic run in fifty ended in another state."}, "notes": ["A learned potential took the relaxation's first steps, and DFT finished it. No distortion of lower symmetry was looked for, except any that an order of spins or orbitals brings, so the crystal may be unstable against one.", "The values with spin–orbit coupling rest on a further run, with no atom moved and the spins started along c. All the others leave it out.", "The hull is built from a list of measured and predicted phases of these elements, in the same method. Most of those were relaxed by a learned potential and then loosely by DFT, which in a few left the potential's cell as it was.", "In our tests the cohesive energies of 22 transition metals missed by 0.4 eV per atom on average, and a compound carries its elements' errors in proportion.", "The states at the Fermi level are averaged over about 0.1 eV.", "A label such as S1 counts that element's sites, in the structure's order.", "The formation energy is relative to double hcp La, fcc Ir and orthorhombic S₈.", "Our list of phases has no other structure of this formula, so none was compared."], "caution": "Some of these results are doubtful; see the notes after them.", "structure": {"cell": {"a": 7.987, "b": 11.037, "c": 3.886}, "sites": [["La", "4g", 0.1023, 0.3274, 0], ["Ir", "2b", 0, 0, 0.5], ["S", "2d", 0, 0.5, 0.5], ["S", "4g", 0.1684, 0.0523, 0], ["S", "4h", 0.1175, 0.7995, 0.5]], "relaxed_in": "r²SCAN", "before_relaxation": {"source": "a calculated one from the Open Quantum Materials Database", "space_group": "Pbam", "cell": {"a": 7.938, "b": 11.001, "c": 3.895}, "sites": [["La", "4g", 0.1027, 0.3276, 0], ["Ir", "2b", 0, 0, 0.5], ["S", "2d", 0, 0.5, 0.5], ["S", "4g", 0.1705, 0.0519, 0], ["S", "4h", 0.1172, 0.798, 0.5]]}}, "values": {"formation_energy_eV_per_atom": -1.664, "energy_above_hull_meV_per_atom": 104, "cohesive_energy_eV_per_atom": 5.38, "band_gap_eV": 0.0, "states_at_fermi_level_per_eV_per_atom": 0.41, "unenhanced_sommerfeld_coefficient_mJ_per_K2_per_mol_of_atoms": 0.97, "density_g_per_cm3": 6.11, "volume_Å3_per_atom": 21.41, "magnetic_order": "ferromagnetic", "kind_of_order_is_decided_in_this_method": false, "net_moment_μB_per_formula_unit": 0.6, "formation_energy_with_spin_orbit_eV_per_atom": -1.671, "band_gap_with_spin_orbit_eV": 0.0, "states_at_fermi_level_with_spin_orbit_per_eV_per_atom": 0.6, "dimensions_of_bonding": 3, "is_polar": false, "nearest_neighbours_Å": {"Ir–S": 2.4, "La–S": 2.84}, "neighbours": {"La": "8 S at 2.84 to 3.08 Å [1 more S at 3.71 Å]", "Ir": "6 S (2 at 2.40 and 4 at 2.43 Å) [IrS₆ octahedron, angles 74 to 106°]", "S1": "4 La at 2.84 Å", "S2": "2 Ir at 2.43 Å (106° apart) and 2 La at 3.08 Å", "S3": "1 Ir at 2.40 Å and 4 La (2 at 2.97 and 2 at 2.98 Å)"}, "shortest_distances_of_other_pairs_Å": {"La–La": 3.89, "Ir–Ir": 3.89}, "lowest_mixture_of_other_formulas": [{"formula": "La2S3", "space_group": "Pnma", "share_of_atoms": 0.625, "formation_energy_eV_per_atom": -2.517, "structure_is_from": "the Materials Project"}, {"formula": "IrS2", "space_group": "Pnma", "share_of_atoms": 0.375, "formation_energy_eV_per_atom": -0.52, "structure_is_from": "the Materials Project"}], "energy_above_that_mixture_meV_per_atom": 104}, "notes_on_the_results": {"notes": ["Through its 8 S, La shares faces with 2 La, edges with 3 La and 4 Ir, and corners with 8 La. Through its 6 S, Ir shares edges with 8 La and 2 Ir.", "The magnetic order is undecided, since the lowest states are too close to rank with confidence. DFT often gives a metal weak moments that the real one lacks, so this one's may not be real.", "Spin–orbit coupling's change in the states at the Fermi level is so large that it may come from a sharp peak in the density of states, and is then unreliable.", "Spin–orbit coupling takes its largest spin moment from 0.29 to 0.12 μB."]}, "run_times": {"relaxation_and_ground_state": ["The learned potential PET-MAD, first guess at the structure, which DFT may not use (16 atoms): 11 s on 4 vCPUs (AMD EPYC).", "r²SCAN single point, 2 runs (16 atoms): 15 s (120 k-points, light settings) and 28 s (24 k-points, spin-polarised) on 4 vCPUs (Intel Xeon).", "r²SCAN single point, 12 runs (spin-polarised): from 7 s (16 atoms, 150 k-points, light settings) to 78 s (32 atoms, 162 k-points) on 16 vCPUs, summing to 4.8 min.", "r²SCAN relaxation (16 atoms, 120 k-points, spin-polarised, 5 steps): 18 s on 16 vCPUs (AMD EPYC).", "r²SCAN single point with band energies (16 atoms, 324 k-points, bands at 120 k-points, spin-polarised): 66 s on 16 vCPUs (Intel Xeon).", "r²SCAN single point with density of states (16 atoms, 72 k-points, 576-point k-mesh for the density of states, spin-polarised): 18 s on 16 vCPUs (AMD EPYC).", "r²SCAN+SOC single point with density of states (16 atoms, 72 k-points, 576-point k-mesh for the density of states): 63 s on 16 vCPUs (AMD EPYC).", "Together these used 2.1 vCPU-hours."]}}